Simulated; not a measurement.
{"formula": "CoRh6Pt5", "space_group": "Immm", "property": "magnetic ground state among collinear orders", "method": {"name": "r²SCAN", "program": "dft", "known_error": "On metals of V to Ni other than oxides and halides in our tests, it told rightly whether a magnet has a net moment or is an antiferromagnet in 82 of 96, made strong magnets' net moments 14% too large on average, and gave moments to 13 of 22 that have no magnetic order. Its competing phases and elements may have used any of our builds. Put on one zero, their energies agreed within 0.13 meV per atom in nine of ten, but about one magnetic run in fifty ended in another state."}, "notes": ["The moments are spins alone, and a site's is that within a sphere whose radius is about 0.4 of its atom's shortest bond.", "A label such as Rh1 counts that element's sites, in the structure's order.", "The values with spin–orbit coupling rest on a further run, with no atom moved and the spins started along c. All the others leave it out.", "The polarisation is averaged over about 0.1 eV.", "Moments that are too large can reverse the polarisation's sign, as they do in iron.", "r²SCAN puts the magnetic metals Cr, Fe and Co too low in energy beside many of their compounds, so one that has been made can seem unstable, most of all where that element is among its competing phases.", "In our tests r²SCAN made most magnetic metals' net moments too large, a few by over half. A weak moment can be several times too large, and even a large one may not be real."], "caution": "Some of these results are doubtful; see the notes after them.", "values": {"magnetic_order": "ferromagnetic", "kind_of_order_is_decided_in_this_method": true, "net_moment_μB_per_formula_unit": 6.13, "magnetisation_T": 0.42, "site_moments_μB": {"Co": 2.35, "Rh1": 0.53, "Rh2": 0.47, "Pt1": 0.29, "Pt2": 0.19, "Pt3": 0.21}, "spin_polarisation_at_fermi_level_percent": 10, "with_spin_orbit": {"sizes_of_spin_moments_μB": {"Co": 2.34, "Rh": 0.45, "Pt": 0.19}, "net_spin_moment_μB_per_formula_unit": 5.78}, "without_it_on_the_same_k_points": {"sizes_of_spin_moments_μB": {"Co": 2.35, "Rh": 0.49, "Pt": 0.22}, "net_spin_moment_μB_per_formula_unit": 6.16}, "list_of_orders": [{"order": "parallel spins", "energy_meV_per_magnetic_atom": 0}, {"order": "spins opposed in none of the Co–Co pairs at 3.85 Å and 1/4 at 7.20 Å", "energy_meV_per_magnetic_atom": 11.7}, {"order": "spins opposed in none of the Co–Co pairs at 3.85 Å and half at 7.20 Å", "energy_meV_per_magnetic_atom": 36}, {"order": "spins opposed in none of the Co–Co pairs at 3.85 Å and all at 7.20 Å", "energy_meV_per_magnetic_atom": 49}, {"order": "spins opposed in all of the Co–Co pairs at 3.85 Å and half at 7.20 Å", "energy_meV_per_magnetic_atom": 127}]}, "structure": {"cell": {"a": 3.851, "b": 7.692, "c": 11.542}, "sites": [["Co", "2a", 0, 0, 0], ["Rh", "4h", 0, 0.2603, 0.5], ["Rh", "8l", 0, 0.2449, 0.1651], ["Pt", "2d", 0.5, 0, 0.5], ["Pt", "4i", 0, 0, 0.3373], ["Pt", "4j", 0.5, 0, 0.1642]], "relaxed_in": "r²SCAN", "starting_structure": "a calculated one from the Alexandria database"}, "ground_state": {"method": "r²SCAN", "program": "dft", "energy_above_hull_meV_per_atom": 21}, "notes_on_the_results": {"notes": ["By their coarse meshes of k-points, the list's energies can be several meV off.", "This is the lowest state found from seven collinear starts. The list's distances and energies, per Co, are from rougher runs with fewer k-points, on the structure relaxed from parallel spins. With the two compared states relaxed and with the full k-points, the best other state lies 10.3 meV per Co higher. The best other state turns over less often than the simplest orders do, as with two layers up and two down, or unevenly, as with one spin in four. Against parallel spins, the lowest of the simplest lies at +33 meV per Co with the full k-points. The list leaves out the state without moments, which lies at +921."]}}